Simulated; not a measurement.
{"formula": "BaCrO3", "space_group": "P6_3/mmc", "property": "magnetic ground state among collinear orders", "method": {"name": "r²SCAN+U (U = 1 eV on Cr)", "program": "dft", "known_error": "On oxides and halides with a U in our tests, it told rightly whether a magnet has a net moment or is an antiferromagnet in 158 of 184, missed measured ordered moments by 0.3 μB on average, and gave an order to 10 of 11 that really have none. Its competing phases and elements may have used one too. Put on one zero, their energies agreed within 0.13 meV per atom in nine of ten, but about one magnetic run in fifty ended in another state."}, "notes": ["The moments are spins alone, and a site's is that within a sphere whose radius is about 0.4 of its atom's shortest bond.", "A label such as Cr1 counts that element's sites, in the structure's order.", "The polarisation is averaged over about 0.1 eV, and is negative since it favours the spin of the negative moments."], "caution": "Some of these results are doubtful; see the notes after them.", "values": {"magnetic_order": "ferrimagnetic", "kind_of_order_is_decided_in_this_method": false, "net_moment_μB_per_formula_unit": 0.0, "site_moments_μB": {"Cr1": 2.37, "Cr2": -1.39, "O1": 0.07, "O2": 0.05}, "spin_polarisation_at_fermi_level_percent": -100, "whole_band_gap_of_the_insulating_spin_eV": 1.92, "list_of_orders": [{"order": "spins opposed in 2/3 of the Cr1–Cr2 pairs at 3.88 Å, 2/3 of the Cr2–Cr2 pairs at 5.33 Å and none of the Cr1–Cr1 pairs at 6.85 Å", "energy_meV_per_magnetic_atom": -12.0}, {"order": "the ground state's order (spins opposed in all of the Cr1–Cr2 pairs at 3.88 Å, none of the Cr2–Cr2 pairs at 5.33 Å and none of the Cr1–Cr1 pairs at 6.85 Å)", "energy_meV_per_magnetic_atom": -9.3}, {"order": "spins opposed in 1/3 of the Cr1–Cr2 pairs at 3.88 Å, 2/3 of the Cr2–Cr2 pairs at 5.33 Å and none of the Cr1–Cr1 pairs at 6.85 Å", "energy_meV_per_magnetic_atom": -6.0}, {"order": "parallel spins", "energy_meV_per_magnetic_atom": 0}]}, "structure": {"cell": {"a": 5.641, "c": 13.68}, "sites": [["Ba", "2b", 0, 0, 0.25], ["Ba", "4f", "1/3", "2/3", 0.0931], ["Cr", "2a", 0, 0, 0], ["Cr", "4f", "1/3", "2/3", 0.6534], ["O", "6h", 0.5213, 0.0426, 0.25], ["O", "12k", 0.1709, 0.3418, 0.5822]], "relaxed_in": "r²SCAN+U (U = 1 eV on Cr)", "starting_structure": "a calculated one from the Materials Project"}, "measured": ["The measured magnetic order is ferrimagnetic, at low temperature (quoted by Arévalo-López and Attfield, Journal of Solid State Chemistry, 2015).", "A real order can be non-collinear, or repeat over a longer distance than any of the few arrangements that are calculated."], "ground_state": {"method": "r²SCAN+U", "program": "dft", "energy_above_hull_meV_per_atom": 65}, "notes_on_the_results": {"notes": ["Another order lies about as low in the rougher runs, and the net moment is small, so the kind of order isn't decided.", "By their coarse meshes of k-points, the list's energies can be several meV off.", "Spins are parallel out to 2.64 Å, and opposed in all of the Cr1–Cr2 pairs at 3.87 Å and in none of the Cr2–Cr2 pairs at 5.31 Å. The pairs that O bridges at over 140° are Cr–O–Cr at 3.87 Å (178°), all opposed.", "This is the lowest state found from 24 collinear starts. The list's distances and energies, per Cr, are from rougher runs with fewer k-points, on the structure relaxed from parallel spins. With the two compared states relaxed and with the full k-points, this state lies 24 meV per Cr below parallel spins. The order that is lowest in the list has no final run to set against this one, so the pattern of the opposed spins is in doubt. The list leaves out further states, from −5.3 up.", "The Cr ions lie on a symmetry axis and, by a rough count from the net moment, may have their d level partly filled, and no run started from a Jahn–Teller distortion that alternates from ion to ion. So r²SCAN+U could have missed a gap that needs such a distortion, or an order of the orbitals or charges.", "The electrons with a U may settle in several states, and this is the lowest that a search found in this cell.", "It is a half-metal, with its gap in the spin of the positive moments.", "The crystal comes out as a metal with its U, which suits insulators: a U favours moments, and an order of charges or orbitals that would open a gap can be missed."]}}